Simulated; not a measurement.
{"material": "amorphous SiO₂/largely crystalline HfO₂ with an oxide layer of 75% Mo and 25% Ti", "family": "dipole layers between amorphous silica and largely crystalline hafnia", "design": {"dopant": "Mo", "codopant": "Ti", "share": 25}, "added_cations_1e14_per_cm2": {"Mo": 5.44, "Ti": 1.81}, "method": "Learned potentials made this structure. NEP89 quenched the two films, and PET-MAD relaxed them, and then, with every mass set to 25 u, melted the middle of the stack at 5000 K, held it at 3200 K for 4.5 ps, cooled it to 1400 K in 9 ps and then to 100 K, and relaxed it. r²SCAN at 500 eV (PAW, Γ point, dipole correction) then relaxed it for up to 12 steps, towards 0.12 eV/Å. Atoms tagged 0 stayed where the potentials put them, and those tagged 2 moved as one body. The undoped stacks' and crystalline oxides' values were calculated beforehand in the DFT code, with the same PAW files. A threshold shift is the vacuum step of a blank, which is the same stack with a layer of HfO₂, less this stack's.", "check_against_measurements": "This method missed its check: for six elements, differences between mean shifts were 0.32 V off, where 0.25 was allowed and predicting no change gives 0.44. That supports a large change's direction, and not its size. The other quantities are unchecked. No measured shift was compared for Mo. Measured with Ti alone, in other stacks: about +0.25 V for 1 nm of its oxide (Maeng et al., Applied Physics Letters 96, 082905, 2010).", "limits": "There is no silicon channel, gate metal or fixed charge, and the layer was put at the interface by hand. The potentials have no explicit long-range electrostatics. PET-MAD's energies favour large dipoles more than r²SCAN's do, so it probably exaggerates differences between layers. The slab's free faces can set its gap. The melt's height is fixed by an assumed volume for each oxide, which the added thickness mostly repeats.", "note": "This is one small glass. Its step scatters from glass to glass by 0.6 to 1.2 V, depending on the layer, so only the mean of many is a prediction. A state's shares are as the DFT code divides it among the atoms, and another division would give other shares.", "zero_of_the_shifts": "The blank only adds HfO₂ to HfO₂, which should shift nothing, yet its vacuum step lies 0.26 ± 0.05 V from that of the stack with no layer, for an unknown cause. So the zero of these shifts is unsure by about that much, and those from the blank were mostly more negative than the measured ones.", "threshold_shift_of_all_cells_V": {"mean": -0.298, "standard_error": 0.073, "cells": 119, "mean_from_the_stack_with_no_layer": -0.015}, "r2SCAN": {"vacuum_step_hafnia_less_silica_eV": -1.68, "slab_gap_eV": 2.16, "highest_filled_state_shares": {"O": 0.96, "Si": 0.02, "Hf": 0.0, "Ti": 0.01, "Mo": 0.01}, "lowest_empty_state_shares": {"O": 0.36, "Si": 0.0, "Hf": 0.05, "Ti": 0.0, "Mo": 0.59}, "threshold_shift_V": 0.263, "largest_force_left_eV_per_angstrom": 0.099, "dopants": {"Mo": {"effective_coordination_number": 4.47, "oxygen_bond_angstrom": 1.834, "share_of_its_oxygens_on_Si": 0.1, "share_of_its_oxygens_on_Hf": 0.7}, "Ti": {"effective_coordination_number": 3.89, "oxygen_bond_angstrom": 1.84, "share_of_its_oxygens_on_Si": 0.5, "share_of_its_oxygens_on_Hf": 0.25}}, "Si_O_Si_bridges": 42, "oxygens_on_one_Si": 12, "O_O_bonds": 0}, "structure_from_the_learned_potentials": {"cell_angstrom": [10.5, 10.5, 30.0], "elements": "O O O O O O Si O O O O O Si Si O O Si O O Si O O Si Si O O O Si O Si Si O O O O O Si O O O Si O O Si Si Si O Si Si Si Si Si O O Si Si O O O O O Si O O Si O O O O O O O Hf O Hf Hf O Hf Hf Hf O Hf O O O O O O O Hf Hf O Hf Hf O O O O Hf O O O Hf O O O O Hf O O O O O Hf O O O Hf Hf Hf O Hf O O O Hf Hf O O O O O O O O O O Hf Hf O O O Hf O O Ti O Mo O O O O O O O O Mo O Mo O O Ti O O Mo O O Mo O O Mo O O O", "tags": "110111010000111101000011111101010110011010100010111110011111100110000001211121212222122121212111212211212112111221112111122221221122122221211122111111111111111111111111111111", "positions_angstrom": [[10.036, 3.095, 10.869], [3.281, 9.776, 19.94], [5.738, 10.232, 6.153], [7.206, 8.044, 15.633], [1.899, 7.896, 16.112], [3.956, 3.015, 9.054], [6.43, 6.566, 7.381], [9.842, 5.766, 10.532], [1.25, 0.537, 7.266], [0.655, 1.933, 5.146], [3.642, 8.702, 6.591], [6.142, 5.999, 8.903], [4.139, 1.83, 12.134], [4.894, 6.46, 9.821], [10.067, 1.245, 8.87], [3.947, 9.141, 12.36], [0.728, 7.141, 7.782], [2.082, 1.494, 9.453], [9.621, 7.134, 5.235], [8.644, 1.46, 8.12], [10.139, 5.967, 7.539], [3.02, 0.403, 5.473], [3.198, 3.909, 10.228], [8.226, 9.62, 11.637], [6.111, 7.983, 13.337], [8.756, 0.627, 11.313], [6.597, 9.586, 11.365], [8.198, 0.907, 16.216], [0.461, 9.756, 5.04], [5.449, 8.588, 11.998], [0.999, 1.764, 8.303], [4.061, 5.238, 10.393], [2.16, 6.698, 7.13], [0.762, 7.534, 9.351], [7.842, 2.984, 12.103], [4.944, 6.432, 6.667], [1.363, 0.512, 5.649], [7.935, 2.29, 9.378], [8.38, 9.242, 13.249], [7.773, 0.113, 7.894], [3.712, 1.398, 9.266], [8.379, 9.39, 5.724], [6.742, 4.479, 14.604], [7.14, 9.61, 6.781], [4.124, 10.233, 6.53], [3.674, 7.267, 7.302], [3.195, 0.944, 13.13], [10.28, 2.947, 6.13], [10.253, 7.364, 10.617], [7.115, 8.868, 14.232], [1.113, 6.408, 12.984], [8.63, 2.23, 10.895], [8.962, 9.966, 15.982], [0.056, 8.493, 7.187], [9.87, 8.713, 5.734], [3.054, 9.898, 13.524], [9.04, 8.466, 10.757], [0.684, 7.547, 11.924], [3.293, 3.117, 11.634], [1.006, 4.924, 12.329], [8.928, 1.525, 17.573], [9.252, 5.818, 6.183], [8.962, 2.128, 6.668], [5.365, 7.332, 11.039], [0.334, 4.498, 10.903], [9.746, 4.379, 5.539], [3.961, 7.389, 8.897], [6.796, 8.162, 7.444], [7.65, 5.815, 6.589], [4.055, 0.388, 8.024], [0.745, 3.134, 7.446], [4.381, 0.999, 10.698], [5.186, 6.615, 23.43], [3.388, 1.612, 19.28], [8.257, 8.095, 17.413], [8.472, 0.305, 19.478], [5.186, 2.731, 24.903], [6.957, 8.11, 20.762], [3.436, 4.027, 24.533], [10.194, 8.196, 20.744], [1.686, 2.732, 24.905], [6.937, 9.278, 24.53], [10.436, 0.248, 23.144], [6.936, 2.777, 22.948], [2.632, 6.79, 13.48], [5.189, 7.983, 24.901], [5.186, 10.424, 24.955], [10.33, 4.177, 16.143], [3.434, 2.776, 22.948], [0.589, 9.576, 15.824], [3.436, 9.278, 24.53], [5.277, 6.887, 21.258], [6.934, 4.027, 24.533], [0.017, 2.93, 20.84], [0.148, 6.446, 14.255], [8.701, 4.242, 21.342], [3.436, 0.249, 23.141], [7.228, 4.504, 19.318], [8.684, 6.614, 23.431], [10.44, 8.028, 22.944], [5.15, 4.057, 21.048], [6.776, 1.558, 19.455], [10.436, 9.275, 24.532], [6.904, 9.479, 19.059], [3.437, 5.5, 23.144], [7.857, 6.996, 19.146], [10.388, 6.482, 19.685], [1.686, 6.613, 23.428], [8.859, 1.63, 21.076], [1.708, 1.71, 21.294], [4.418, 1.622, 15.893], [8.687, 7.982, 24.902], [8.686, 10.424, 24.96], [6.77, 3.053, 20.854], [5.13, 4.314, 16.693], [2.297, 3.01, 17.022], [10.437, 2.775, 22.951], [0.453, 6.064, 16.134], [0.241, 2.542, 17.078], [5.169, 0.253, 19.604], [3.132, 7.093, 19.186], [5.187, 1.364, 23.43], [3.437, 8.027, 22.946], [1.686, 5.173, 24.956], [5.186, 5.173, 24.957], [3.682, 8.043, 20.909], [1.686, 1.364, 23.432], [8.688, 2.733, 24.906], [10.021, 7.778, 16.636], [5.074, 1.567, 21.282], [8.682, 5.173, 24.959], [6.935, 5.5, 23.143], [1.766, 7.074, 21.243], [6.94, 8.028, 22.945], [1.686, 7.982, 24.9], [6.939, 0.252, 23.143], [1.687, 10.423, 24.958], [3.45, 3.057, 20.828], [10.435, 4.027, 24.535], [0.535, 1.82, 19.102], [1.274, 5.487, 17.998], [8.601, 6.793, 21.362], [8.688, 1.365, 23.434], [10.434, 5.5, 23.145], [6.275, 10.245, 14.547], [3.271, 7.3, 15.067], [8.001, 1.911, 14.976], [3.458, 3.921, 16.016], [9.492, 9.2, 18.754], [3.289, 4.502, 19.307], [6.735, 0.514, 16.857], [1.642, 4.307, 9.916], [0.871, 9.848, 20.503], [8.071, 5.956, 16.655], [1.535, 9.572, 14.003], [0.603, 1.063, 15.878], [5.09, 0.073, 16.026], [8.554, 9.408, 21.098], [2.009, 5.726, 19.543], [1.544, 4.331, 20.937], [2.597, 5.545, 15.875], [6.994, 2.94, 13.726], [9.845, 4.071, 19.131], [4.587, 9.974, 17.62], [8.718, 5.328, 19.847], [3.423, 3.487, 14.402], [5.799, 6.684, 17.575], [6.314, 5.831, 16.179], [5.36, 9.373, 21.04], [1.576, 10.197, 17.835], [1.848, 0.4, 19.405], [3.852, 9.393, 14.952], [5.461, 2.208, 12.983], [4.956, 6.58, 15.135]]}, "structure_after_r2SCAN": {"cell_angstrom": [10.5, 10.5, 30.0], "elements": "O O O O O O Si O O O O O Si Si O O Si O O Si O O Si Si O O O Si O Si Si O O O O O Si O O O Si O O Si Si Si O Si Si Si Si Si O O Si Si O O O O O Si O O Si O O O O O O O Hf O Hf Hf O Hf Hf Hf O Hf O O O O O O O Hf Hf O Hf Hf O O O O Hf O O O Hf O O O O Hf O O O O O Hf O O O Hf Hf Hf O Hf O O O Hf Hf O O O O O O O O O O Hf Hf O O O Hf O O Ti O Mo O O O O O O O O Mo O Mo O O Ti O O Mo O O Mo O O Mo O O O", "tags": "110111010000111101000011111101010110011010100010111110011111100110000001211121212222122121212111212211212112111221112111122221221122122221211122111111111111111111111111111111", "positions_angstrom": [[10.187, 3.06, 10.826], [3.739, 9.603, 19.964], [5.738, 10.232, 6.153], [7.502, 7.918, 15.596], [2.279, 7.756, 16.125], [4.061, 2.993, 9.088], [6.43, 6.566, 7.381], [9.992, 5.729, 10.56], [1.25, 0.537, 7.266], [0.655, 1.933, 5.146], [3.642, 8.702, 6.591], [6.142, 5.999, 8.903], [4.294, 1.761, 12.125], [4.92, 6.489, 9.823], [10.074, 1.224, 8.861], [4.21, 9.116, 12.433], [0.728, 7.141, 7.782], [2.106, 1.523, 9.438], [9.621, 7.134, 5.235], [8.644, 1.46, 8.12], [10.139, 5.967, 7.539], [3.02, 0.403, 5.473], [3.34, 3.899, 10.268], [8.441, 9.594, 11.652], [6.396, 7.862, 13.275], [8.96, 0.597, 11.32], [6.813, 9.582, 11.403], [8.519, 0.743, 16.193], [0.461, 9.756, 5.04], [5.68, 8.561, 12.004], [0.999, 1.764, 8.303], [4.144, 5.261, 10.459], [2.16, 6.698, 7.13], [0.85, 7.52, 9.339], [8.057, 2.931, 12.134], [4.944, 6.432, 6.667], [1.363, 0.512, 5.649], [7.988, 2.275, 9.422], [8.634, 9.19, 13.251], [7.773, 0.113, 7.894], [3.735, 1.388, 9.269], [8.379, 9.39, 5.724], [6.981, 4.296, 14.61], [7.14, 9.61, 6.781], [4.124, 10.233, 6.53], [3.674, 7.267, 7.302], [3.355, 0.896, 13.148], [10.28, 2.947, 6.13], [10.412, 7.322, 10.64], [7.374, 8.749, 14.201], [1.365, 6.345, 12.952], [8.794, 2.184, 10.881], [9.301, 9.794, 16.014], [0.056, 8.493, 7.187], [9.87, 8.713, 5.734], [3.291, 9.853, 13.57], [9.214, 8.427, 10.781], [0.892, 7.483, 11.911], [3.486, 3.091, 11.665], [1.177, 4.858, 12.322], [9.256, 1.38, 17.533], [9.252, 5.818, 6.183], [8.962, 2.128, 6.668], [5.484, 7.39, 10.974], [0.485, 4.459, 10.899], [9.746, 4.379, 5.539], [3.961, 7.389, 8.897], [6.796, 8.162, 7.444], [7.65, 5.815, 6.589], [4.055, 0.388, 8.024], [0.745, 3.134, 7.446], [4.417, 0.93, 10.678], [5.644, 6.382, 23.356], [3.822, 1.414, 19.21], [8.612, 7.962, 17.357], [8.949, 0.115, 19.432], [5.644, 2.498, 24.829], [7.412, 7.873, 20.682], [3.894, 3.794, 24.459], [10.632, 7.992, 20.644], [2.144, 2.498, 24.832], [7.396, 9.045, 24.457], [10.894, 0.015, 23.071], [7.394, 2.544, 22.875], [2.906, 6.701, 13.385], [5.647, 7.75, 24.827], [5.644, 10.19, 24.881], [10.618, 4.014, 16.134], [3.892, 2.543, 22.874], [0.934, 9.421, 15.887], [3.894, 9.044, 24.457], [5.727, 6.667, 21.183], [7.392, 3.794, 24.459], [0.468, 2.722, 20.777], [0.453, 6.381, 14.263], [9.178, 4.03, 21.283], [3.894, 0.016, 23.067], [7.701, 4.271, 19.243], [9.142, 6.38, 23.357], [10.898, 7.794, 22.871], [5.619, 3.844, 20.999], [7.235, 1.326, 19.421], [10.895, 9.042, 24.458], [7.393, 9.247, 18.954], [3.896, 5.266, 23.07], [8.337, 6.778, 19.066], [10.86, 6.237, 19.636], [2.144, 6.38, 23.355], [9.304, 1.41, 21.041], [2.169, 1.483, 21.215], [4.783, 1.523, 15.955], [9.145, 7.749, 24.828], [9.144, 10.191, 24.886], [7.233, 2.839, 20.789], [5.391, 4.184, 16.645], [2.616, 2.837, 16.978], [10.895, 2.542, 22.877], [0.761, 5.87, 16.102], [0.573, 2.397, 17.094], [5.63, 0.033, 19.515], [3.553, 6.927, 19.104], [5.646, 1.131, 23.356], [3.896, 7.793, 22.872], [2.144, 4.94, 24.882], [5.644, 4.94, 24.884], [4.135, 7.828, 20.837], [2.144, 1.13, 23.359], [9.146, 2.499, 24.832], [10.388, 7.601, 16.653], [5.52, 1.354, 21.208], [9.141, 4.94, 24.885], [7.393, 5.266, 23.069], [2.248, 6.814, 21.183], [7.398, 7.795, 22.871], [2.144, 7.748, 24.826], [7.397, 0.018, 23.069], [2.145, 10.189, 24.884], [3.914, 2.853, 20.759], [10.893, 3.794, 24.461], [0.874, 1.528, 19.078], [1.756, 5.327, 17.906], [9.044, 6.551, 21.284], [9.146, 1.131, 23.36], [10.892, 5.266, 23.071], [6.525, 10.114, 14.524], [3.542, 7.142, 15.011], [8.283, 1.724, 14.935], [3.764, 3.766, 15.962], [9.968, 9.006, 18.722], [3.749, 4.311, 19.259], [7.07, 0.329, 16.832], [1.789, 4.282, 9.917], [1.343, 9.606, 20.494], [8.415, 5.834, 16.508], [1.8, 9.433, 14.039], [0.922, 0.899, 15.917], [5.391, -0.059, 16.029], [8.994, 9.175, 21.042], [2.462, 5.53, 19.472], [1.992, 4.093, 20.864], [2.858, 5.37, 15.701], [7.208, 2.747, 13.722], [10.312, 3.831, 19.046], [4.96, 9.76, 17.619], [9.18, 5.108, 19.772], [3.815, 3.299, 14.358], [6.182, 6.37, 17.605], [6.652, 5.696, 16.105], [5.843, 9.143, 20.934], [2.019, 9.999, 17.835], [2.301, 0.201, 19.404], [4.096, 9.376, 14.989], [5.689, 2.028, 12.909], [5.257, 6.534, 15.173]]}, "run_times": ["melt and quench of 2 cells with the learned potential PET-MAD, 64 runs (174 atoms): 2,381 to 6,620 s each on 4 vCPUs (AMD EPYC, Intel Xeon).", "r²SCAN relaxation, 127 runs (174 atoms): 99 to 1,526 s each on 16 vCPUs (AMD EPYC, Intel Xeon).", "HSE06 single point, 4 runs (174 atoms): 614 to 946 s each on 16 vCPUs (AMD EPYC, Intel Xeon)."]}